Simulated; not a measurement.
{"formula": "CaMgSnF6", "space_group": "P312", "property": "large polarons", "method": {"name": "r²SCAN, by Fröhlich's model and Feynman's solution of it, from the band masses, the Born charges and the vibrations at Γ", "program": "dft", "known_error": "In our tests on six simple semiconductors and halides, the electrons' coupling lay within 20% of the value that follows from measurements in five (listed by Devreese, arXiv:cond-mat/0004497) and was half of it in CuCl (whose measured phonon we took from memory), and holes, edges of d or f bands and compounds of Pb, Bi or Po weren't tested."}, "notes": ["Spin–orbit coupling is left out. Where the edge is made of the p, d or f levels of Sn, it can change a mass severalfold, and the other values change with the mass.", "Masses are in electron masses, at the polar phonons' energy from each band edge, and α is the Fröhlich coupling. The model leaves out short-range forces, which can trap a carrier whatever its α.", "Here k is in the reciprocal vectors of the cell that is given.", "The remaining notes are on the crystal's structure and ground state.", "The gap of a halide in r²SCAN is typically 25 to 35% too narrow, by our tests."], "caution": "Some of these results are doubtful; see the notes after them.", "values": {"electron_frohlich_coupling": null, "electron_polaron_binding_meV": null, "electron_polaron_mass_m_e": null, "hole_frohlich_coupling": null, "hole_polaron_binding_meV": null, "hole_polaron_mass_m_e": null, "mean_longitudinal_polar_phonon_meV": null}, "structure": {"cell": {"a": 5.619, "c": 4.939}, "sites": [["Ca", "1a", 0, 0, 0], ["Mg", "1c", "1/3", "2/3", 0], ["Sn", "1f", "2/3", "1/3", 0.5], ["F", "6l", 0.0376, 0.3654, 0.2215]], "relaxed_in": "r²SCAN", "starting_structure": "a calculated one from the Alexandria database"}, "ground_state": {"method": "r²SCAN", "program": "dft", "energy_above_hull_meV_per_atom": 123, "magnetic_order": "none"}, "notes_on_the_results": {"notes": ["A vibration at Γ is imaginary, at 46i cm⁻¹, so the crystal would distort. That vibration's kinetic energy is 83% F.", "ε∞ is 2.49. What follows is for the undistorted crystal, and leaves out any vibration that stays imaginary with the long wave's own field. By the others, 1/ε∞ − 1/ε₀, as a mean over directions, is 0.348. The longitudinal polar modes that screen most lie between 21 and 64 meV. Of all this, only ε∞ counts as a value.", "Electrons, at A: the conductivity mass is 0.83, and α uses ⟨√m⟩² = 0.84. Summed over the polar modes, α is 5.68, and with a mean phonon of 45 meV the length √(ħ/2mω) is 10.0 Å. The polaron is bound by 284 meV, and its mass is 4.8. The polaron's binding and mass are unsure, since so strongly coupled a carrier may well trap itself and hop, which a large polaron's model doesn't describe. None of these numbers for the electrons counts as a value, since the crystal would distort.", "Holes, at a point near k = (0.66, −0.33, 0.18): the conductivity mass is 1.7, and α uses ⟨√m⟩² = 1.7. Summed over the polar modes, α is 8.09, and with a mean phonon of 45 meV the length √(ħ/2mω) is 7.0 Å. The polaron is bound by 445 meV, and its mass is 57. The polaron's binding and mass are unsure, since so strongly coupled a carrier may well trap itself and hop, which a large polaron's model doesn't describe. None of these numbers for the holes counts as a value, since the crystal would distort, and since in r²SCAN another valley, or a flat stretch of the band, lies within 0.05 eV of their edge, and the model leaves that out."]}, "run_times": {"this_property": ["r²SCAN DFPT Γ-point phonons, permittivity and Born charges with their ground state (9 atoms, 80 k-points, 96-point k-mesh for the field's response in a reduced basis): 74 s on 16 vCPUs (AMD EPYC).", "r²SCAN single point with band energies, 4 runs (9 atoms, 80 k-points): from 3 s (bands at 1 k-point) to 7 s (bands at 56 k-points) on 4 vCPUs (AMD EPYC), summing to 16 s.", "r²SCAN single point with band energies (9 atoms, 80 k-points, bands at 197 k-points): 15 s on 16 vCPUs (Intel Xeon).", "Together these used 25 vCPU-minutes."]}}